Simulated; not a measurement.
{"formula": "CsYMo2O8", "space_group": "P2/c", "property": "band gap", "method": {"name": "HSE06, without phonons or spin–orbit coupling, but for the values that name the coupling", "program": "dft"}, "notes": ["Coordinates of k are in the reciprocal axes of the conventional cell."], "values": {"band_gap_eV": 5.03, "gap_type": "direct", "valence_top_at": "zone-boundary point k = (0.5, 0, 0)", "conduction_bottom_at": "zone-boundary point k = (0.5, 0, 0)", "least_direct_gap_eV": 5.03, "band_gap_with_spin_orbit_eV": 5.03}, "structure": {"cell": {"a": 9.654, "b": 5.036, "c": 8.002, "beta": 93.01}, "sites": [["Cs", "2e", 0, 0.0602, 0.25], ["Y", "2f", 0.5, -0.0013, 0.25], ["Mo", "4g", 0.3064, 0.4783, 0.4874], ["O", "4g", 0.1421, 0.3883, 0.9746], ["O", "4g", 0.3161, 0.26, 0.3137], ["O", "4g", 0.3157, 0.2632, 0.6637], ["O", "4g", 0.434, 0.2503, 0.9959]], "relaxed_in": "r²SCAN", "starting_structure": "a calculated one from the Materials Project"}, "ground_state": {"method": "r²SCAN", "program": "dft", "energy_above_hull_meV_per_atom": 0, "band_gap_eV": 3.94, "magnetic_order": "none"}, "notes_on_the_results": {"notes": ["The valence bands are as high at Γ, to within 0.01 eV.", "Spin–orbit coupling doesn't change the gap in r²SCAN on this structure, and so is taken not to change HSE06's."], "on_the_method": {"known_error": "In our tests on 35 oxides of early transition metals to which it gave over 4 eV, HSE06's gap was always wider than the measured one, mostly an edge of absorption, by 1.0 eV on average."}}, "run_times": {"this_property": ["HSE06 single point with band energies (24 atoms, 18 k-points, bands at 7 k-points): 36 s on 16 vCPUs (AMD EPYC).", "r²SCAN+SOC single point with band energies (24 atoms, 24 k-points, with a search for the band edges over many further k-points): 30 s on 16 vCPUs (AMD EPYC).", "Together these used 18 vCPU-minutes.", "Of these, the runs added for a study of the band edges with spin–orbit coupling (methods run: r²SCAN+SOC) used 8.0 vCPU-minutes.", "A calculation may also rest on runs that weren't added for it."]}}